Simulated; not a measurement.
{"formula": "Sc2Mg3Ru", "space_group": "P4/mmm", "property": "orbital make-up of the electronic states", "method": {"name": "r²SCAN, with Löwdin's projections of the states", "program": "our DFT code", "known_error": "In our tests on 61 crystals, our DFT code and VASP agreed within 0.05 eV on a centre and 1 point on a share nine times in ten, but another choice of orbitals often changes a share by 10 to 60% of itself, and typically moves a centre by 0.1 eV, or by 0.3 for an early metal's d and 0.7 for a metal's p."}, "notes": ["Our DFT code projects the states on free atoms' orbitals, made orthogonal by Löwdin's method, and our own script averages over energy, so counts and shares are approximate.", "A shell's centre is the mean energy of the middle 80% of its filled states, over all its element's atoms, and its marks are the means around their 10% and 90% points. Its count includes its share of the bonds, so a formally empty shell has one too.", "Energies are from the Fermi level, and states are counted down to −12 eV, or −17 for Sc 3d. A shell may have gaps between its marks, so its centre is a mean and needn't be a level. Weight in a distant band can pull a mark far out, and the centre too.", "Densities of states are of both spins, and are converged to about 5%, except beside narrow peaks and in dips. Those at the Fermi level are averaged over about 0.1 eV, so beside a steep edge they take in its tail.", "The d shell of Sc is wide enough to take in part of the neighbours' states, so its weight in the filled states and at the Fermi level can be too high."], "caution": "Some of these results are doubtful; see the notes after them.", "structure": {"cell": {"a": 3.235, "c": 12.012}, "sites": [["Sc", "2g", 0, 0, 0.373], ["Mg", "1a", 0, 0, 0], ["Mg", "2h", 0.5, 0.5, 0.1755], ["Ru", "1d", 0.5, 0.5, 0.5]], "relaxed_in": "r²SCAN", "starting_structure": "a calculated one, made by putting other elements into a structure from the Materials Project or the Crystallography Open Database and relaxing it with the learned potential PET-OMat"}, "values": {"filled_shells": {"Sc 3d": {"electrons_per_atom": 1.9, "centre_eV": -1.79, "lower_mark_eV": -3.3, "upper_mark_eV": -0.4}, "Ru 4d": {"electrons_per_atom": 7.5, "centre_eV": -2.22, "lower_mark_eV": -3.3, "upper_mark_eV": -1.2}}, "states_at_the_fermi_level_per_eV_per_atom": 0.41, "mean_states_per_eV_per_atom_in_ranges_from_the_fermi_level": {"−1.5 to 0 eV": 0.6, "−0.3 to 0 eV": 0.48, "0 to 0.3 eV": 0.37, "0 to 1.5 eV": 0.67}, "shares_at_the_fermi_level_percent": {"Sc 3d": 33, "Ru 4d": 13, "the rest": 54}, "states_at_the_fermi_level_per_eV_per_atom_of_its_element": {"Sc 3d": 0.42, "Ru 4d": 0.31}}, "ground_state": {"method": "r²SCAN", "program": "our DFT code", "energy_above_hull_meV_per_atom": 0, "magnetic_order": "none"}, "notes_on_the_results": {"notes": ["Within 1.5 eV of the Fermi level the density of states, per eV and atom and averaged over about 0.1 eV, is highest (1.21) at +1.15 eV. Within 1.5 eV of the Fermi level it is lowest (0.33) at +0.30 eV.", "The rest of the states lies in shells that aren't named, such as most elements' outer s, or in no orbital, as between the atoms. At the Fermi level it is so large that the named shells are a poor description. Most metals' empty p shells aren't projected on, so their neighbours' counts and shares take in part of that weight."]}, "run_times": {"this_property": ["Our DFT code, r²SCAN single point with density of states (6 atoms, 363 k-points, 2,400-point k-mesh for the density of states): 19 s on 4 vCPUs (AMD EPYC)."]}}